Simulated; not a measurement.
{"formula": "Nb3Mn8Ru", "space_group": "P3m1", "property": "magnetic ground state among collinear orders", "method": {"name": "r²SCAN", "program": "dft", "known_error": "On metals of V to Ni other than oxides and halides in our tests, it told rightly whether a magnet has a net moment or is an antiferromagnet in 82 of 96, made strong magnets' net moments 14% too large on average, and gave moments to 13 of 22 that have no magnetic order. Its competing phases and elements may have used any of our builds. Put on one zero, their energies agreed within 0.13 meV per atom in nine of ten, but about one magnetic run in fifty ended in another state."}, "notes": ["The moments are spins alone, and a site's is that within a sphere whose radius is about 0.4 of its atom's shortest bond.", "A label such as Nb1 counts that element's sites, in the structure's order.", "Plain r²SCAN's moments in the antiferromagnetic metals that we tested were about right where the measured ones are large, but 1 to 2 μB too high where those are about 2 μB or less. Plain r²SCAN also gives moments, small or large, to many metals that have no magnetic order.", "r²SCAN's large moments on Mn made several metals' volumes over 5% too large in our tests."], "caution": "Some of these results are doubtful; see the notes after them.", "values": {"magnetic_order": "antiferromagnetic", "kind_of_order_is_decided_in_this_method": true, "net_moment_μB_per_formula_unit": 0.0, "site_moments_μB": {"Nb1": [0.23, -0.23], "Nb2": [0.06, -0.06], "Nb3": [0.17, -0.17], "Mn1": [2.92, -2.92], "Mn2": [2.96, -2.96], "Mn3": [3.01, -3.01], "Mn4": [3.05, -3.05], "Ru": [0.08, -0.08]}, "list_of_orders": [{"order": "the ground state's order (spins opposed in 2/3 of the Mn3–Mn3 pairs at 2.41 Å, all of the Mn2–Mn4 pairs at 2.47 Å, all of the Mn2–Mn3 pairs at 2.48 Å and all of the Mn1–Mn3 pairs at 2.50 Å)", "energy_meV_per_magnetic_atom": -212}, {"order": "spins opposed in 2/3 of the Mn3–Mn3 pairs at 2.41 Å, 2/3 of the Mn2–Mn4 pairs at 2.47 Å, 2/3 of the Mn2–Mn3 pairs at 2.48 Å and 2/3 of the Mn1–Mn3 pairs at 2.50 Å", "energy_meV_per_magnetic_atom": -141}, {"order": "spins opposed in none of the Mn3–Mn3 pairs at 2.41 Å, all of the Mn2–Mn4 pairs at 2.47 Å, all of the Mn2–Mn3 pairs at 2.48 Å and all of the Mn1–Mn3 pairs at 2.50 Å", "energy_meV_per_magnetic_atom": -108}, {"order": "spins opposed in none of the Mn3–Mn3 pairs at 2.41 Å, none of the Mn2–Mn4 pairs at 2.47 Å, none of the Mn2–Mn3 pairs at 2.48 Å and all of the Mn1–Mn3 pairs at 2.50 Å", "energy_meV_per_magnetic_atom": 0}]}, "structure": {"cell": {"a": 4.994, "c": 7.948}, "sites": [["Nb", "1a", 0, 0, 0], ["Nb", "1a", 0, 0, 0.3614], ["Nb", "1b", "1/3", "2/3", 0.513], ["Mn", "1c", "2/3", "1/3", 0.4348], ["Mn", "1c", "2/3", "1/3", 0.9349], ["Mn", "3d", 0.4939, 0.5061, 0.1831], ["Mn", "3d", 0.8392, 0.1608, 0.688], ["Ru", "1b", "1/3", "2/3", 0.8686]], "relaxed_in": "r²SCAN", "starting_structure": "a calculated one from the Open Quantum Materials Database"}, "ground_state": {"method": "r²SCAN", "program": "dft", "energy_above_hull_meV_per_atom": 49}, "notes_on_the_results": {"notes": ["By their coarse meshes of k-points, the list's energies can be several meV off.", "Spins are opposed in 2/3 of the Mn3–Mn3 pairs at 2.41 Å and in 2/3 of the Mn4–Mn4 pairs at 2.41 Å.", "This is the lowest state found from 69 collinear starts. The list's distances and energies, per Mn, are from rougher runs with fewer k-points, on one structure close to the final one. With the two compared states relaxed and with the full k-points, this state lies 93 meV per Mn below the state that parallel spins led to. Some spins of a parallel start turned over by themselves, so there is no relaxed parallel state to compare with. The list leaves out further states, from −58 up.", "By our own fit to the orders' energies, the couplings compete. So a non-collinear order, which this search leaves out, is likely to be lower.", "In its magnetic order, a distortion strains the crystal by up to 1.1% and shifts atoms by up to 0.08 Å, which is averaged out in the structure that is given."]}}